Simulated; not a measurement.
{"formula": "V2CrAs4", "space_group": "C2/m", "property": "magnetic ground state among collinear orders", "method": {"name": "r²SCAN", "program": "dft", "known_error": "On metals of V to Ni other than oxides and halides in our tests, it told rightly whether a magnet has a net moment or is an antiferromagnet in 82 of 96, made strong magnets' net moments 14% too large on average, and gave moments to 13 of 22 that have no magnetic order. Its competing phases and elements may have used any of our builds. Put on one zero, their energies agreed within 0.13 meV per atom in nine of ten, but about one magnetic run in fifty ended in another state."}, "notes": ["The moments are spins alone, and a site's is that within a sphere whose radius is about 0.4 of its atom's shortest bond.", "A label such as As1 counts that element's sites, in the structure's order.", "The polarisation is averaged over about 0.1 eV.", "Moments that are too large can reverse the polarisation's sign, as they do in iron.", "r²SCAN puts the magnetic metals Cr, Fe and Co too low in energy beside many of their compounds, so one that has been made can seem unstable, most of all where that element is among its competing phases.", "In our tests r²SCAN made most magnetic metals' net moments too large, a few by over half. A weak moment can be several times too large, and even a large one may not be real."], "caution": "Some of these results are doubtful; see the notes after them.", "structure": {"cell": {"a": 13.142, "b": 3.455, "c": 5.974, "beta": 116.28}, "sites": [["V", "4i", 0.2521, 0, 0.249], ["Cr", "2a", 0, 0, 0], ["As", "4i", 0.1211, 0, 0.7844], ["As", "4i", 0.3796, 0, 0.7028]], "relaxed_in": "r²SCAN", "starting_structure": "a calculated one from the Alexandria database"}, "values": {"magnetic_order": "ferromagnetic", "kind_of_order_is_decided_in_this_method": false, "net_moment_μB_per_formula_unit": 4.03, "magnetisation_T": 0.39, "site_moments_μB": {"V": 0.91, "Cr": 2.51, "As1": -0.15, "As2": -0.14}, "spin_polarisation_at_fermi_level_percent": 18, "list_of_orders": [{"order": "parallel spins", "energy_meV_per_magnetic_atom": 0}, {"order": "spins opposed in none of the Cr–V pairs at 2.97 Å, all of the V–V pairs at 3.42 Å, none at 3.48 Å and all at 5.84 Å", "energy_meV_per_magnetic_atom": 6.0}, {"order": "spins opposed in none of the Cr–V pairs at 2.97 Å, 1/4 of the V–V pairs at 3.42 Å, 1/4 at 3.48 Å and none at 5.84 Å", "energy_meV_per_magnetic_atom": 6.3}, {"order": "spins opposed in all of the Cr–V pairs at 2.97 Å, half of the V–V pairs at 3.42 Å, half at 3.48 Å and all at 5.84 Å", "energy_meV_per_magnetic_atom": 29}]}, "ground_state": {"method": "r²SCAN", "program": "dft", "energy_above_hull_meV_per_atom": 121}, "notes_on_the_results": {"notes": ["By their coarse meshes of k-points, the list's energies can be several meV off.", "The magnetic order is undecided, since the lowest states are too close to rank with confidence. One of them has opposed spins and no net moment, and the values are for another.", "No state is clearly lower than this one, of those found from 14 collinear starts. The list's distances and energies, per V or Cr atom, are from rougher runs with fewer k-points, on the structure relaxed from parallel spins. With the two compared states relaxed and with the full k-points, the best other state (spins opposed in none of the Cr–V pairs at 2.97 Å, 1/4 of V–V at 3.42 Å, 1/4 at 3.48 Å and none at 5.84 Å) lies 0.1 meV per V or Cr atom lower. That is so slight that parallel spins are shown by convention. The list leaves out further states, from +19.6 up."]}}